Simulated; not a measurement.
{"material": "amorphous Ga₀.₅Zr₀.₅O₁.₅N₀.₁₇ on GaN", "family": "amorphous insulators on GaN and silicon carbide", "design": {"channel": "GaN", "host": "Zr", "guest": "Ga", "share": 0.5, "nitrogen": 0.1}, "what": "one cell of amorphous Ga₀.₅Zr₀.₅O₁.₅N₀.₁₇", "formula": "Ga21Zr21N7O63", "method": "Quenched from the melt with the learned potential PET-MAD, which also gave the vibrations, and relaxed with its cell in r²SCAN (our DFT code). The gap with vibrations is from one snapshot, so its difference from the gap at rest is noisy. A gap is at Γ. It passes over one filled level for every 20 anions, and up to as many empty ones that are spread over fewer than ten atoms. The optical permittivity is from r²SCAN in VASP.", "check_against_measurements": {"summary": "Barriers for holes were compared with 18 photoemission values from three groups, mostly of simple oxides on GaN. A change of insulator within one group's values was 0.63 eV off, against 1.03 eV for predicting no change, but among the metal oxides alone it was hardly better than predicting no change. Barriers for electrons failed the same check (1.6 eV off, no better than no change), and oxynitrides, the interface's own dipole and the other properties are unchecked.", "properties": {"barrier for holes": {"bar": "missed, with an error in a change of 0.63 eV, where 0.5 was allowed and predicting no change gives 1.03", "least_change_taken_as_resolved": "0.65 eV"}}, "failed": {"barrier for electrons": "an error in a change of 1.63 eV, against a bar of 0.50 and 1.60 for predicting no change"}}, "known_limit": "Against 12 measured cases on GaN and SiC, ten of this method's conduction edges were within about 0.8 eV, as often high as low. MgO's was about 3 eV too low, and that of an oxide of Al and Ti 1.5 eV too high. So a change in the barrier for electrons between insulators was no better than predicting none.", "caveats": ["By our own rule, a cell is partly crystallised if its cations' strongest Bragg peak is over half a perfect crystal's. Glassy ones have 0.15 to 0.4 of it, and some lie between.", "The hybrid's gaps of these glasses can miss those of real films by about 2 eV either way. Silica's is 9.9 eV against a measured 8.9 (Afanas'ev and Stesmans, 2000), and MgO's barriers on GaN are 2.3 eV for holes and 0.1 for electrons, against a measured 1.2 and 2.8 (Supardan and colleagues, 2019)."], "quench_ps": 14.4, "partly_crystallised": false, "density_g_cm3": 5.119, "optical_permittivity_zz": 4.15, "gap_ev": {"r2scan": 3.738, "hse06": 4.757, "dielectric_dependent_pbe0": 5.416, "dielectric_dependent_pbe0_with_vibrations": 5.043}, "cations": {"Ga": {"anions_around": 4.238, "median_bond_angstrom": 1.887}, "Zr": {"anions_around": 6.476, "median_bond_angstrom": 2.141}}, "largest_force_left_ev_angstrom": 0.024, "structure_from_learned_potential": {"lattice_angstrom": [[11.353, 0.0, 0.0], [0.0, 11.353, 0.0], [0.0, 0.0, 11.353]], "sites_fractional": [["O", 0.1724, 0.9907, 0.7815], ["O", 0.8158, 0.3639, 0.5784], ["O", 0.8336, 0.232, 0.4126], ["Ga", 0.5429, 0.3406, 0.7631], ["O", 0.5792, 0.105, 0.4652], ["Zr", 0.0602, 0.2246, 0.8867], ["Zr", 0.3923, 0.1836, 0.0188], ["O", 0.1335, 0.6749, 0.2912], ["Zr", 0.2583, 0.6955, 0.656], ["O", 0.1272, 0.3479, 0.7485], ["O", 0.3232, 0.6364, 0.0411], ["O", 0.6117, 0.7304, 0.2697], ["N", 0.915, 0.528, 0.7731], ["O", 0.2868, 0.8678, 0.6142], ["O", 0.3064, 0.7563, 0.8295], ["Zr", 0.4879, 0.4556, 0.5004], ["Ga", 0.6363, 0.5193, 0.0121], ["Zr", 0.0002, 0.9438, 0.7742], ["O", 0.2444, 0.8621, 0.0289], ["Zr", 0.4474, 0.7143, 0.3701], ["O", 0.8379, 0.0724, 0.1287], ["Ga", 0.6173, 0.9562, 0.4171], ["Ga", 0.4852, 0.0658, 0.8055], ["Ga", 0.9207, 0.9674, 0.0384], ["O", 0.1764, 0.5843, 0.807], ["O", 0.4082, 0.4501, 0.743], ["O", 0.7899, 0.0797, 0.6034], ["O", 0.8101, 0.7282, 0.9158], ["Ga", 0.2977, 0.9143, 0.1768], ["O", 0.4651, 0.0183, 0.6533], ["N", 0.7987, 0.5055, 0.0451], ["O", 0.9413, 0.3564, 0.2446], ["Ga", 0.0853, 0.3558, 0.1683], ["O", 0.3184, 0.0774, 0.1547], ["N", 0.0081, 0.3495, 0.0141], ["O", 0.5551, 0.1437, 0.0503], ["Zr", 0.8958, 0.9554, 0.5115], ["O", 0.5741, 0.6096, 0.452], ["Ga", 0.9748, 0.6933, 0.5583], ["N", 0.8504, 0.59, 0.5149], ["O", 0.4702, 0.2812, 0.5885], ["Ga", 0.2101, 0.0132, 0.6232], ["O", 0.5537, 0.4757, 0.1484], ["O", 0.9399, 0.014, 0.3501], ["O", 0.2028, 0.45, 0.2227], ["Zr", 0.743, 0.6715, 0.3881], ["Ga", 0.2146, 0.0046, 0.9354], ["Ga", 0.423, 0.1305, 0.5296], ["Ga", 0.2207, 0.1042, 0.2913], ["N", 0.9149, 0.8136, 0.6682], ["O", 0.0509, 0.9992, 0.5934], ["O", 0.5593, 0.6598, 0.9529], ["Zr", 0.2955, 0.332, 0.673], ["O", 0.2761, 0.1604, 0.6307], ["Ga", 0.6528, 0.3934, 0.2558], ["Zr", 0.1603, 0.693, 0.9443], ["O", 0.959, 0.1328, 0.7717], ["O", 0.8732, 0.71, 0.2652], ["O", 0.018, 0.6101, 0.0196], ["O", 0.05, 0.0442, 0.9713], ["O", 0.7506, 0.8385, 0.0852], ["O", 0.9933, 0.8103, 0.4489], ["O", 0.5334, 0.8118, 0.794], ["O", 0.1717, 0.9421, 0.2743], ["Zr", 0.682, 0.8582, 0.9088], ["Ga", 0.6717, 0.12, 0.1524], ["O", 0.624, 0.9949, 0.2548], ["O", 0.0557, 0.8037, 0.8674], ["O", 0.9865, 0.8356, 0.1068], ["O", 0.5998, 0.4498, 0.8716], ["O", 0.5863, 0.3506, 0.4004], ["Zr", 0.3631, 0.4977, 0.1478], ["O", 0.7086, 0.6478, 0.7216], ["Ga", 0.0689, 0.5028, 0.7105], ["O", 0.0989, 0.197, 0.238], ["Zr", 0.0395, 0.8162, 0.2827], ["O", 0.3002, 0.6842, 0.4691], ["O", 0.6389, 0.0236, 0.8381], ["Zr", 0.7807, 0.1341, 0.8028], ["O", 0.3832, 0.9999, 0.9163], ["O", 0.3136, 0.0892, 0.418], ["O", 0.3016, 0.4304, 0.5235], ["Zr", 0.4148, 0.7892, 0.9595], ["Zr", 0.196, 0.544, 0.4003], ["O", 0.0606, 0.434, 0.4306], ["N", 0.7375, 0.2656, 0.1907], ["Ga", 0.9337, 0.49, 0.9374], ["O", 0.2223, 0.1787, 0.9346], ["Zr", 0.8911, 0.4205, 0.4178], ["O", 0.6643, 0.2393, 0.7166], ["O", 0.4369, 0.6725, 0.6451], ["O", 0.3607, 0.3445, 0.0715], ["O", 0.548, 0.8894, 0.0262], ["O", 0.4454, 0.2234, 0.8344], ["Ga", 0.6098, 0.8555, 0.1723], ["Ga", 0.779, 0.5077, 0.6476], ["Zr", 0.8649, 0.6909, 0.0885], ["Ga", 0.8646, 0.6945, 0.7702], ["O", 0.7462, 0.8614, 0.4482], ["Ga", 0.8311, 0.3348, 0.0689], ["O", 0.6081, 0.4655, 0.6408], ["Zr", 0.5468, 0.6031, 0.7703], ["O", 0.5015, 0.8548, 0.4771], ["O", 0.3889, 0.5382, 0.3242], ["O", 0.4136, 0.8149, 0.2173], ["Zr", 0.6992, 0.2244, 0.5377], ["Ga", 0.4577, 0.8532, 0.6395], ["O", 0.7585, 0.5026, 0.3164], ["N", 0.1132, 0.6043, 0.5827], ["Zr", 0.9104, 0.1708, 0.2675], ["O", 0.8142, 0.2448, 0.9281], ["O", 0.8423, 0.9623, 0.8884]]}, "structure_after_r2scan": {"lattice_angstrom": [[11.306, 0.205, 0.021], [0.205, 11.052, 0.285], [0.021, 0.285, 11.659]], "sites_fractional": [["O", 0.1678, 0.9933, 0.7759], ["O", 0.8133, 0.3595, 0.5817], ["O", 0.8347, 0.2242, 0.4194], ["Ga", 0.5428, 0.3499, 0.7606], ["O", 0.5855, 0.109, 0.4605], ["Zr", 0.0554, 0.2288, 0.891], ["Zr", 0.3935, 0.184, 0.0061], ["O", 0.152, 0.6889, 0.3157], ["Zr", 0.2808, 0.6554, 0.6724], ["O", 0.1309, 0.3397, 0.7468], ["O", 0.3159, 0.6314, 0.0486], ["O", 0.6123, 0.7306, 0.2729], ["N", 0.9162, 0.5231, 0.7787], ["O", 0.2724, 0.8526, 0.6023], ["O", 0.3232, 0.732, 0.833], ["Zr", 0.4764, 0.4666, 0.5125], ["Ga", 0.628, 0.5067, 0.0174], ["Zr", 0.9943, 0.9455, 0.7708], ["O", 0.244, 0.8615, 0.0183], ["Zr", 0.4493, 0.7065, 0.3582], ["O", 0.8426, 0.0744, 0.131], ["Ga", 0.609, 0.9618, 0.4021], ["Ga", 0.4836, 0.0621, 0.7872], ["Ga", 0.9289, 0.9733, 0.0396], ["O", 0.1718, 0.5753, 0.8176], ["O", 0.3789, 0.4811, 0.6998], ["O", 0.7882, 0.0747, 0.6161], ["O", 0.8156, 0.7319, 0.9208], ["Ga", 0.2898, 0.907, 0.1638], ["O", 0.4665, 0.0153, 0.6393], ["N", 0.7928, 0.5056, 0.0434], ["O", 0.9431, 0.3592, 0.2561], ["Ga", 0.0831, 0.357, 0.1719], ["O", 0.3195, 0.0721, 0.1354], ["N", 0.0053, 0.3462, 0.0235], ["O", 0.5617, 0.1591, 0.0395], ["Zr", 0.888, 0.9563, 0.5151], ["O", 0.5776, 0.6124, 0.4522], ["Ga", 0.9788, 0.6886, 0.566], ["N", 0.8521, 0.5897, 0.5215], ["O", 0.477, 0.2788, 0.5908], ["Ga", 0.2005, 0.0028, 0.6211], ["O", 0.55, 0.4626, 0.1548], ["O", 0.9416, 0.0044, 0.3496], ["O", 0.1987, 0.4476, 0.2307], ["Zr", 0.7469, 0.6759, 0.3932], ["Ga", 0.2164, 0.0072, 0.9231], ["Ga", 0.4243, 0.1416, 0.5106], ["Ga", 0.2332, 0.1072, 0.2755], ["N", 0.915, 0.814, 0.6705], ["O", 0.0406, 0.004, 0.5927], ["O", 0.5559, 0.6548, 0.9704], ["Zr", 0.2928, 0.3142, 0.6674], ["O", 0.2729, 0.149, 0.6031], ["Ga", 0.654, 0.3946, 0.2706], ["Zr", 0.1635, 0.6869, 0.946], ["O", 0.9578, 0.1426, 0.7757], ["O", 0.8808, 0.7078, 0.2701], ["O", 0.0184, 0.6067, 0.0236], ["O", 0.0557, 0.0521, 0.9745], ["O", 0.747, 0.8341, 0.0915], ["O", 0.9869, 0.8071, 0.4535], ["O", 0.548, 0.8139, 0.822], ["O", 0.1788, 0.9432, 0.2724], ["Zr", 0.6844, 0.8678, 0.9196], ["Ga", 0.6734, 0.1267, 0.1471], ["O", 0.6183, 0.9992, 0.2451], ["O", 0.0576, 0.8088, 0.8712], ["O", 0.9899, 0.8343, 0.1131], ["O", 0.5676, 0.4516, 0.8791], ["O", 0.5919, 0.3599, 0.4163], ["Zr", 0.359, 0.4883, 0.1522], ["O", 0.7144, 0.6462, 0.7297], ["Ga", 0.0707, 0.4997, 0.7169], ["O", 0.0977, 0.1917, 0.2325], ["Zr", 0.0357, 0.8246, 0.2916], ["O", 0.3404, 0.6298, 0.4953], ["O", 0.6369, 0.0332, 0.8352], ["Zr", 0.7814, 0.1442, 0.8114], ["O", 0.3847, 0.9988, 0.8999], ["O", 0.3449, 0.1262, 0.3782], ["O", 0.2969, 0.3962, 0.5101], ["Zr", 0.4203, 0.7897, 0.9625], ["Zr", 0.2003, 0.5331, 0.4082], ["O", 0.0589, 0.4353, 0.4396], ["N", 0.7393, 0.2663, 0.1988], ["Ga", 0.932, 0.4928, 0.9421], ["O", 0.2245, 0.182, 0.921], ["Zr", 0.8916, 0.4154, 0.4239], ["O", 0.6658, 0.248, 0.7196], ["O", 0.4642, 0.7068, 0.6501], ["O", 0.3487, 0.3382, 0.0689], ["O", 0.544, 0.8993, 0.0283], ["O", 0.4318, 0.2313, 0.8108], ["Ga", 0.5999, 0.8573, 0.1705], ["Ga", 0.7783, 0.5057, 0.6512], ["Zr", 0.8658, 0.6892, 0.0974], ["Ga", 0.8638, 0.6953, 0.7772], ["O", 0.7383, 0.865, 0.4479], ["Ga", 0.8299, 0.3339, 0.073], ["O", 0.6007, 0.4743, 0.6526], ["Zr", 0.5529, 0.6256, 0.7822], ["O", 0.4791, 0.868, 0.4427], ["O", 0.3895, 0.535, 0.3183], ["O", 0.4133, 0.8046, 0.2], ["Zr", 0.6946, 0.226, 0.5439], ["Ga", 0.4366, 0.8623, 0.5976], ["O", 0.7606, 0.5057, 0.3219], ["N", 0.1244, 0.6015, 0.5902], ["Zr", 0.909, 0.1707, 0.2719], ["O", 0.8137, 0.2516, 0.9337], ["O", 0.8464, 0.9702, 0.8961]]}, "run_times": ["r²SCAN and HSE06 on the channel's crystal in our DFT code (4 atoms): 11 s on 16 vCPUs (Intel Xeon).", "melt, quench and vibrations of the glass with PET-MAD, 6 runs (112 atoms): 2,279 to 2,436 s each on 4 vCPUs (AMD EPYC).", "r²SCAN relaxation of the glass in our DFT code, 6 runs (112 atoms): 218 to 1,374 s each on 16 vCPUs (AMD EPYC, Intel Xeon).", "levels of the glass in our DFT code, once with HSE06 and twice with dielectric-dependent PBE0, 6 runs (112 atoms): 276 to 1,089 s each on 16 vCPUs (AMD EPYC, Intel Xeon).", "melt and quench of the insulator on the channel with PET-MAD, 10 runs (294 atoms): 595 to 1,706 s each on 16 vCPUs (AMD EPYC, Intel Xeon).", "r²SCAN relaxation of the stack in our DFT code, 10 runs (384 atoms): 383 to 721 s each on 16 vCPUs (AMD EPYC, Intel Xeon)."]}